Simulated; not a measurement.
{"formula": "NiPt6Ag", "space_group": "P4/mmm", "property": "Bader charges", "method": {"name": "r²SCAN, with Bader's analysis of the density", "program": "our DFT code", "known_error": "In our tests on over 100 crystals, our DFT code's and VASP's mean charges of an element differed by 0.01 e in the median, and by about 0.3 e at most, in perchlorates, where our DFT code's match a calculation with all the electrons."}, "notes": ["A Bader charge is not an oxidation state: in a salt it's usually smaller, and in an alloy it also counts how the atoms share the space.", "Our own script averages the atoms' charges, and gives any maximum of the density on a bond between two like atoms of a non-metal or metalloid to those atoms.", "Electrons between the atoms, as in an electride, count as an atom's unless the density has a maximum there.", "The values leave out spin–orbit coupling.", "The remaining notes are on the crystal's structure and ground state.", "r²SCAN can give a metal moments that are too large, or that the real one lacks, and can choose the wrong order."], "structure": {"cell": {"a": 3.918, "c": 7.8}, "sites": [["Ni", "1a", 0, 0, 0], ["Pt", "1c", 0.5, 0.5, 0], ["Pt", "1d", 0.5, 0.5, 0.5], ["Pt", "4i", 0, 0.5, 0.239], ["Ag", "1b", 0, 0, 0.5]], "relaxed_in": "r²SCAN", "starting_structure": "a calculated one from the Alexandria database"}, "values": {"mean_charges_e": {"Ni": 0.59, "Pt": -0.15, "Ag": 0.33}, "mean_basin_volumes_Å3": {"Ni": 9.8, "Pt": 16.1, "Ag": 13.3}}, "ground_state": {"method": "r²SCAN", "program": "our DFT code", "energy_above_hull_meV_per_atom": 33, "magnetic_order": "antiferromagnetic"}, "run_times": {"this_property": ["Our DFT code, r²SCAN single point with Bader charges (16 atoms, 392 k-points, spin-polarised): 75 s on 16 vCPUs (Intel Xeon)."]}}